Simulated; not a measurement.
{"step": "SiI3CH3* → SiI2CH3* + I*", "face": "TiSi(210)", "about": "Part of a network of reactions for the thermal atomic layer deposition of TiSi on itself. The slab was cut from the crystal at rev-vdW-DF2's lattice (a = 6.520, b = 3.632, c = 4.994 Å), and is 8.2 Å thick, with its lowest 56% of atoms held and Si outermost. In rev-vdW-DF2 it had the lowest surface energy of 38 endings of 9 low-index faces that aren't polar, each in its smallest cell, at chemical potentials midway between those of the film's equilibria with its two neighbouring solids. In rev-vdW-DF2's tests of this slab with Cl, CO and an adatom, a finer k-mesh than the energies' moved an energy of adsorption by up to 0.005 eV (0.3%), a wider cell (where the site was the same) by 0.006 eV (0.4%), and more held layers by 0.03 eV (1.6%), where the percentages are of those energies' mean size.", "method": "Plane-wave PAW DFT in our DFT code. rev-vdW-DF2 made the structures and vibrations, from starts that learned potentials proposed, and r²SCAN+rVV10, optB88-vdW and RPBE are single points on those structures. optB88-vdW is close kin to rev-vdW-DF2, so their agreement shows little, and RPBE has no dispersion, so it binds large fragments too weakly. A star marks what is adsorbed. Each fragment is alone in its cell on a clean face, where a film that grows is crowded and rough. Energies are electronic, with no zero-point energy unless they say so. The slab is Ti32Si32, with its lowest 36 atoms held, in a cell of 0.97 nm² by 25 Å, with a dipole correction. Its k-mesh is 2×2 shifted for structures and 3×3 shifted for energies, which are extrapolated from a Gaussian smearing of 0.2 eV. Each energy had a search for lower electronic states. rev-vdW-DF2's also tested for a magnet, and the other methods have spin only where it found one. Wavenumbers are with the slab held still, so by the reduced mass the stretch of a bond to one of its atoms is too low, by up to about half where that atom is much the lighter. Reactants and products are each at their lowest found, and apart, from runs that aren't among those timed here. For a metal complex that any cycle doses, a whole silane, H2, O2, O3 and N2O, that is only among the forms in which it lands from the gas. Free molecules and solids were relaxed in rev-vdW-DF2 too, in cells and meshes of their own, and each method has one cutoff for them and the slab. Atoms count as bonded within 1.22 times the sum of their covalent radii plus 0.1 Å, and hollows of different stacking aren't told apart.", "search": "The learned potential PET-MAD began 18 scans and 40 guesses with the bonds half made, and refined the lowest, which it also tried at 24 other places. Another learned potential climbed from 32 copies of the lowest tops. DFT tried 2 of the lowest paths, and a lower one may exist. Moves between sites and conformers are taken to be faster than the step. One calculator jumped between all these structures, which is the likely cause of any warning on its trajectory's energy.", "known_errors": ["Against 15 barriers of small molecules on Ru, Rh, Ir and NiAl, derived from measurements (three are those of functionals that match molecular beams, one of them RPBE), the mean absolute error was 0.41 eV (46% of the mean size) in rev-vdW-DF2, 0.50 (55%) in r²SCAN+rVV10, 0.35 (39%) in optB88-vdW and 0.16 (18%) in RPBE. On average rev-vdW-DF2 put the 7 from the gas 0.56 eV (77%) too low, the 5 splittings on the surface 0.29 eV (31%) too low and the 3 recombinations 0.28 eV (22%) too high. In rev-vdW-DF2, 29 differences between them of over 0.2 eV (0.87 on average) were 58% off, and 86% had the right sign. So rev-vdW-DF2 missed our pass mark (0.2 eV and 25%, with differences under 50% off and 85% right in sign). RPBE met it. Trends between faces are barely tested. No measured case had a halogen, a precursor or a large ligand, or was on Mo or a silicide.", "A random 162 steps were searched again on PET-MAD alone, about three times as hard and from another seed. In rev-vdW-DF2 its top was over 0.1 eV lower (about 14% of a typical barrier) in 24, and that much higher in 11. Only 10 of the lower ones were converged saddles that lead to the products, and those were at most 0.5 eV lower.", "As a test of the program alone, VASP made r²SCAN+rVV10 single points on the same structures for 1099 steps of smaller fragments without spin. Its barriers differed from our DFT code's by a mean 0.004 eV (0.6% of their mean size), and by at most 0.03."], "outcome": "The top is a saddle that was converged on DFT's forces, with a negative curvature along its mode. DFT relaxations from its two sides gave the structures before and after it. Those could stop at 0.05 eV/Å, so either may be a shelf and no true minimum. The saddle's mode hardly changes the reacting Si–I distance, so it's mainly another motion, such as a turn, a slide or an approach to the slab.", "top_above_the_reactants_eV": {"rev-vdW-DF2": 0.02, "r²SCAN+rVV10": 0.01, "optB88-vdW": -0.01, "RPBE": -0.03, "range": "0.05 eV, of values near zero (0.03 eV without RPBE)"}, "top_above_the_free_molecule_eV": {"rev-vdW-DF2": -1.96, "r²SCAN+rVV10": -1.86, "optB88-vdW": -2.02, "RPBE": -0.35, "range": "1.67 eV, 108% of their mean size (0.16 eV without RPBE)", "signs": "agree"}, "reaction_energy_eV": {"rev-vdW-DF2": -0.86, "r²SCAN+rVV10": -0.84, "optB88-vdW": -0.84, "RPBE": -0.82, "range": "0.04 eV, 5% of their mean size (0.02 eV without RPBE)", "signs": "agree"}, "rates": {"about": "By transition-state theory, at kT/h over the highest in free energy of the top and the two sides, with no tunnelling, diffusion or count of equivalent paths. Where two fragments meet, a constant is per site, and is to be multiplied by both coverages. The adsorbate's atoms vibrate harmonically on a rigid slab, with imaginary modes and those under 50 cm⁻¹ raised to that, which understates the entropy of what is loosely bound.", "°C": [200, 300, 400], "forward": {"rev-vdW-DF2_zero_point_change_to_the_top_eV": 0.0, "rev-vdW-DF2_prefactor_over_the_top_at_300_°C_per_s": "1.3e+12", "log10_rate_constant_per_s": {"rev-vdW-DF2": [11.9, 12.0, 12.0], "r²SCAN+rVV10": [12.0, 12.0, 12.1], "optB88-vdW": [12.2, 12.2, 12.2], "RPBE": [12.4, 12.4, 12.4], "range": [0.5, 0.4, 0.4], "range_without_RPBE": [0.3, 0.2, 0.2]}}, "backward": {"rev-vdW-DF2_zero_point_change_to_the_top_eV": 0.01, "rev-vdW-DF2_prefactor_over_the_top_at_300_°C_per_s": "9.0e+11", "log10_rate_constant_per_s": {"rev-vdW-DF2": [2.5, 4.2, 5.3], "r²SCAN+rVV10": [2.8, 4.4, 5.5], "optB88-vdW": [3.0, 4.6, 5.7], "RPBE": [3.4, 4.9, 6.0], "range": [0.9, 0.7, 0.7], "range_without_RPBE": [0.5, 0.4, 0.4]}}, "from_the_gas": {"about": "Of an ideal gas that is trapped at every collision, and then either leaves or takes this step, on 15 sites a nm².", "collisions_per_site_and_s_at_10_Pa": [3900.0, 3600.0, 3300.0], "log10_chance_per_collision": {"rev-vdW-DF2": [0.0, 0.0, 0.0], "r²SCAN+rVV10": [0.0, 0.0, 0.0], "optB88-vdW": [0.0, 0.0, 0.0], "RPBE": [-2.0, -2.5, -2.8], "range": [2.0, 2.5, 2.8], "range_without_RPBE": [0.0, 0.0, 0.0]}}}, "in_rev-vdW-DF2": {"apart": {"SiI3CH3*": "Si to 1 Si; I to 1 Ti (×2); I to 1 Si and 2 Ti", "SiI2CH3*": "Si to 1 Ti; I to 1 Ti (×2)", "I*": "I to 2 Ti"}, "along_the_path": {"before": {"eV_against_the_top_on_the_structures_mesh": -0.02, "parting_Si5–I7_Å": 2.97, "bonded": "Si to 1 Si; I to 1 Ti (×2); I to 1 Si and 2 Ti"}, "top": {"eV_against_the_top_on_the_structures_mesh": 0.0, "parting_Si5–I7_Å": 2.99, "bonded": "Si to 1 Si; I to 1 Ti (×3)"}, "after": {"eV_against_the_top_on_the_structures_mesh": -0.24, "parting_Si5–I7_Å": 4.72, "bonded": "Si to 1 Si; I to 1 Ti (×2); I to 2 Ti"}}, "at_the_top": {"bonds_to_the_slab_Å": {"Si5–Si(s)": [2.46], "I6–Ti(s)": [2.84], "I7–Ti(s)": [2.84], "I8–Ti(s)": [2.95]}, "own_bonds_Å": {"C1–H2": 1.1, "C1–H3": 1.1, "C1–H4": 1.1, "C1–Si5": 1.9, "Si5–I6": 2.69, "Si5–I7": 2.99, "Si5–I8": 2.64}, "bader_charge_e": -0.8, "bader_charges_e": {"C1": -0.69, "H2": 0.03, "H3": 0.03, "H4": 0.03, "Si5": 1.16, "I6": -0.46, "I7": -0.47, "I8": -0.43}, "work_function_eV": {"clean": 4.59, "with_it": 4.36}, "d_band_centre_of_the_bonded_atoms_when_clean_eV": 0.99, "largest_move_of_a_slab_atom_Å": 0.18, "wavenumbers_cm-1": "16i 29 43 50 61 75 80 89 96 121 163 168 192 251 278 648 743 773 1212 1389 1393 2944 3025 3042", "structure_Å": "C1 0.00 0.00 4.26; H2 -0.15 -1.09 4.34; H3 -0.89 0.51 4.65; H4 0.88 0.27 4.86; Si5 0.30 0.44 2.44; I6 2.88 -0.33 2.50; I7 -2.65 0.10 2.12; I8 0.51 3.07 2.51; Si(s) 0.10 -0.40 0.13; Ti(s) 2.75 -0.32 -0.34; Ti(s) -2.28 -1.37 -0.29; Ti(s) 0.39 4.07 -0.26"}}, "run_times": ["a search for a fragment's poses with the learned potential PET-MAD (72 atoms): 1,023 s on 16 vCPUs (Intel Xeon).", "a search for a step's saddles with the learned potential PET-MAD (72 atoms): 1,030 s on 16 vCPUs (Intel Xeon).", "rev-vdW-DF2 search for a saddle and its ends in our DFT code, with the learned potential PET-MAD choosing the steps (72 atoms): 619 s on 16 vCPUs (Intel Xeon).", "rev-vdW-DF2 relaxation of a slab in our DFT code (64 atoms): 52 s on 16 vCPUs (Intel Xeon).", "rev-vdW-DF2 single point on a slab in our DFT code, with a search for lower electronic states, 3 runs (64 to 72 atoms): 60 to 263 s each on 16 vCPUs (AMD EPYC, Intel Xeon).", "r²SCAN+rVV10 single point on a slab in our DFT code, with a search for lower electronic states, 2 runs (64 to 72 atoms): 110 to 346 s each on 16 vCPUs (AMD EPYC, Intel Xeon).", "optB88-vdW single point on a slab in our DFT code, with a search for lower electronic states, 2 runs (64 to 72 atoms): 71 to 72 s each on 16 vCPUs (Intel Xeon).", "RPBE single point on a slab in our DFT code, with a search for lower electronic states, 2 runs (64 to 72 atoms): 24 to 32 s each on 16 vCPUs (AMD EPYC, Intel Xeon).", "searches for saddles and their ends with a learned potential, and not DFT (72 atoms): 22 s on one shared H100.", "rev-vdW-DF2 force constants of an adsorbate by finite differences in our DFT code, 2 runs (72 atoms): 215 to 581 s each on 16 vCPUs (AMD EPYC, Intel Xeon)."]}